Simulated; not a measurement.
{"formula": "Cr5Rh6Si", "space_group": "Immm", "property": "magnetic ground state among collinear orders", "method": {"name": "r²SCAN", "program": "dft", "known_error": "On metals of V to Ni other than oxides and halides in our tests, it told rightly whether a magnet has a net moment or is an antiferromagnet in 82 of 96, made strong magnets' net moments 14% too large on average, and gave moments to 13 of 22 that have no magnetic order. Its competing phases and elements may have used any of our builds. Put on one zero, their energies agreed within 0.13 meV per atom in nine of ten, but about one magnetic run in fifty ended in another state."}, "notes": ["The moments are spins alone, and a site's is that within a sphere whose radius is about 0.4 of its atom's shortest bond.", "A label such as Cr1 counts that element's sites, in the structure's order.", "Plain r²SCAN's moments in the antiferromagnetic metals that we tested were about right where the measured ones are large, but 1 to 2 μB too high where those are about 2 μB or less. Plain r²SCAN also gives moments, small or large, to many metals that have no magnetic order.", "r²SCAN's large moments on Cr made several metals' volumes over 5% too large in our tests."], "caution": "Some of these results are doubtful; see the notes after them.", "structure": {"cell": {"a": 3.979, "b": 6.889, "c": 11.742}, "sites": [["Cr", "2a", 0, 0, 0], ["Cr", "4i", 0, 0, 0.3128], ["Cr", "4j", 0.5, 0, 0.1499], ["Rh", "4h", 0, 0.2112, 0.5], ["Rh", "8l", 0, 0.2715, 0.1652], ["Si", "2d", 0.5, 0, 0.5]], "relaxed_in": "r²SCAN", "starting_structure": "a calculated one from the Alexandria database"}, "values": {"magnetic_order": "antiferromagnetic", "kind_of_order_is_decided_in_this_method": true, "net_moment_μB_per_formula_unit": 0.0, "site_moments_μB": {"Cr1": [2.85, -2.85], "Cr2": [2.63, -2.63], "Cr3": [2.92, -2.92], "Rh1": [0.07, -0.07]}, "list_of_orders": [{"order": "the ground state's order (spins opposed in all of the Cr1–Cr3 pairs at 2.66 Å, all of the Cr2–Cr3 pairs at 2.76 Å and none at 3.47 Å)", "energy_meV_per_magnetic_atom": -358}, {"order": "spins opposed in all of the Cr1–Cr3 pairs at 2.66 Å, all of the Cr2–Cr3 pairs at 2.76 Å and all at 3.47 Å", "energy_meV_per_magnetic_atom": -256}, {"order": "spins opposed in all of the Cr1–Cr3 pairs at 2.66 Å, none of the Cr2–Cr3 pairs at 2.76 Å and none at 3.47 Å", "energy_meV_per_magnetic_atom": -219}, {"order": "parallel spins", "energy_meV_per_magnetic_atom": 0}]}, "ground_state": {"method": "r²SCAN", "program": "dft", "energy_above_hull_meV_per_atom": 0}, "notes_on_the_results": {"notes": ["By their coarse meshes of k-points, the list's energies can be several meV off.", "Spins are opposed in all of the Cr1–Cr3 pairs at 2.66 Å and in all of the Cr2–Cr3 pairs at 2.76 Å. The spins form alternating (100) layers, 2.0 Å apart.", "This is the lowest state found from 33 collinear starts. The list's distances and energies, per Cr, are from rougher runs with fewer k-points, on one structure close to the final one. With the two compared states relaxed and with the full k-points, this state lies 260 meV per Cr below parallel spins. The list leaves out further states, from −153 up."]}}